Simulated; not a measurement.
{"formula": "NaAlH3BP2O10", "space_group": "C2/c", "property": "spin–orbit splittings at the band edges", "method": {"name": "r²SCAN with spin–orbit coupling", "program": "dft", "known_error": "In our tests on 11 semiconductors with no atom heavier than tellurium, r²SCAN's split-off energies were typically 5% under the measured ones (in Carrier and Wei, arXiv:cond-mat/0403409), while its gaps are usually too narrow, and its spin splittings have had only one test against measurement (Sakano et al., arXiv:1205.3005)."}, "notes": ["The bands, and so the gap, were made self-consistent with spin–orbit coupling, with no atom moved.", "The crystal has an inversion, which with time reversal keeps every level twofold, so no band's spins are split.", "The remaining notes are on the crystal's structure and ground state.", "The gap in r²SCAN is typically 20 to 30% too narrow, by our tests."], "values": {"r²SCAN_gap_without_the_coupling_eV": 6.8, "r²SCAN_gap_with_the_coupling_eV": 6.8, "valence_top_at": "Γ", "conduction_bottom_at": "Γ", "valence_spin_splitting_meV": 0, "valence_spin_splitting_coefficient_α_eV_Å": 0, "conduction_spin_splitting_meV": 0, "conduction_spin_splitting_coefficient_α_eV_Å": 0}, "structure": {"cell": {"a": 10.422, "b": 7.968, "c": 9.006, "beta": 117.13}, "sites": [["Na", "4e", 0, 0.1337, 0.25], ["Al", "4c", 0.25, 0.25, 0], ["H", "4d", 0.25, 0.25, 0.5], ["H", "8f", -0.0029, 0.3177, 0.9327], ["B", "4e", 0, 0.5312, 0.25], ["P", "8f", 0.2248, 0.0663, 0.6807], ["O", "8f", 0.0678, 0.3656, 0.9022], ["O", "8f", 0.1078, 0.42, 0.2424], ["O", "8f", 0.1624, 0.202, 0.543], ["O", "8f", 0.1771, 0.1092, 0.109], ["O", "8f", 0.1781, 0.098, 0.815]], "relaxed_in": "r²SCAN", "starting_structure": "a measured one from the Crystallography Open Database"}, "ground_state": {"method": "r²SCAN", "program": "dft", "energy_above_hull_meV_per_atom": 0, "magnetic_order": "none"}, "notes_on_the_results": {"notes": ["Without the coupling, neither edge is a threefold level that lies clear of the other bands, so no split-off energy is given."]}, "run_times": {"this_property": ["r²SCAN+SOC single point with band energies (36 atoms, 32 k-points, with a search for the band edges over many further k-points): 59 s on 16 vCPUs (AMD EPYC)."]}}